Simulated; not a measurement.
{"formula": "GaAs", "space_group": "F-43m", "property": "a dopant's or impurity's charge states, levels and formation energy", "of": {"defect": "Cu on Ga's site"}, "series": ["Guests on Ga's site in GaAs (F-43m)", "Cu on Ga's site in different crystals"], "results": {"r²SCAN": {"method": {"name": "r²SCAN supercell at one k-point, searched from several starting structures in PBEsol, corrected for its size, and set against HSE06's band edges, with the energies of the states that are stable or nearly so from a larger supercell of 128 atoms at four k-points", "program": "VASP 6.6.1 for the supercells and the alignment of the band edges, and our DFT code for the host's permittivities, gap in HSE06 and competing phases, with our own scripts for the search, the relaxations and the size correction", "known_error": "As it's run here, against 45 measured levels of 3d metals on a site (19 in Si or Ge), this method was 0.21 eV off on average, or 17% of the gap (101% at worst), and mostly too high, where guessing mid-gap is 24% off. Any that it didn't find in the gap (8) count as at its edge. That missed our pass mark, since it often mistook the change from one guest to another. As it's run here, 30 levels of 3d metals were 0.19 eV from measured ones on average, or 22% of their mean depth, and mostly too high. Any that it didn't find in the gap (1) count as at its edge. The tests of the method as it's run here weren't blind: the calculation, and our rules for which values count, were refined after results on those cases had been seen, though nothing was fitted to them. With earlier builds and no larger supercell, a blind test passed our mark on 28 levels of Ti to Cu, nearly all in tetrahedral semiconductors, whose depths were 0.18 eV from measured ones on average (21% of the mean depth), though both in gaps of over 3.5 eV were 0.8 eV too high. Formation energies were checked only for 8 interstitial 3d metals in Si, and were 0.43 eV (16%) from measured ones on average, and mostly too low.", "formation_energies": "They are VASP's, all raised by 0.01 eV, which is our DFT code's difference from it on single points at a charge of −2, each with its own elements. That is because VASP's PAW files here are lighter."}, "values": {"host_band_gap_in_HSE06_eV": 1.36, "stable_charges": [0, -1, -2], "further_charges_may_be_stable": true, "transition_levels": [{"charges": "0/-1", "above_valence_band_eV": 0.2, "below_conduction_band_eV": 1.15}, {"charges": "-1/-2", "above_valence_band_eV": 0.56, "below_conduction_band_eV": 0.8}], "formation_energy_with_fermi_level_at_valence_band_top_eV": {"0": 1.36, "-1": 1.56, "-2": 2.12}, "formation_energy_with_fermi_level_in_mid_gap_eV": 0.76, "growth_for_these_energies": {"favours_the_defect": "most", "chemical_potentials_from_elements_at_0_K_eV": {"Cu": 0.0, "Ga": -0.9}, "in_equilibrium_with": ["elemental Cu", "solid CuAs₁₀ (structure by analogy)"]}, "unpaired_electrons": {"0": null, "-1": 1, "-2": 0}}, "bader_charges": {"method": "Bader's partition of r²SCAN's density in our DFT code, on VASP's structures and spins, in units of e. They are usually much smaller than formal charges.", "by_the_cell's_charge": {"0": {"guest": 0.25, "atom_that_it_replaces": 0.77, "nearest_neighbours": [{"element": "As", "count": 4, "mean_charge": -0.64, "in_the_perfect_crystal": -0.77}]}, "−1": {"guest": 0.24, "atom_that_it_replaces": 0.77, "nearest_neighbours": [{"element": "As", "count": 4, "in_the_perfect_crystal": -0.77}]}, "−2": {"guest": 0.2, "atom_that_it_replaces": 0.77, "nearest_neighbours": [{"element": "As", "count": 4, "mean_charge": -0.71, "in_the_perfect_crystal": -0.77}]}}}, "second_code": {"method": "Our DFT code repeated the stable states in r²SCAN as single points on VASP's structures and spins, with its own PAW files and its own energies of the elements. It then searched each for a lower electronic state, with the spin free and the atoms held. The structures, the band edges, any change in a larger supercell and any hydrogen-like estimate are taken from the first calculation, so those aren't checked.", "levels_above_valence_band": {"(0/−1)": {"VASP_eV": 0.2, "dft_eV": 0.2, "difference_as_percent_of_the_gap": -0.1}, "(−1/−2)": {"VASP_eV": 0.56, "dft_eV": 0.56, "difference_as_percent_of_the_gap": 0.0}}, "formation_energy_from_the_elements_in_mid_gap": {"VASP_eV": 1.65, "dft_eV": 1.66, "difference_as_percent": 0.5}, "search_by_charge": {"0": "It found no state more than 0.05 eV lower.", "−1": "It found no state more than 0.05 eV lower.", "−2": "It found no state more than 0.05 eV lower."}}}, "HSE06": {"method": {"name": "HSE06 supercell at one k-point, with the atoms relaxed from where r²SCAN left them after a search in PBEsol, and corrected for its size, with r²SCAN's changes of energy in a larger supercell of 128 atoms at four k-points", "program": "Our DFT code, after the semilocal runs in VASP 6.6.1, with our own scripts for the search, the relaxations and the size correction", "known_error": "As it's run here, against 45 measured levels of 3d metals on a site (19 in Si or Ge), this method was 0.18 eV off on average, or 16% of the gap (101% at worst), where guessing mid-gap is 24% off. Any that it didn't find in the gap (7) count as at its edge. That missed our pass mark, since it often mistook the change from one guest to another. As it's run here, 30 levels of 3d metals were 0.18 eV from measured ones on average, or 21% of their mean depth. Any that it didn't find in the gap (5) count as at its edge. The tests of the method as it's run here weren't blind: the calculation, and our rules for which values count, were refined after results on those cases had been seen, though nothing was fitted to them."}, "values": {"host_band_gap_eV": 1.36, "stable_charges": [0, -1, -2], "transition_levels": [{"charges": "0/-1", "above_valence_band_eV": 0.21, "below_conduction_band_eV": 1.15, "doubt": "Its hole may be widely spread, which in so small a cell makes it too deep"}, {"charges": "-1/-2", "above_valence_band_eV": 0.62, "below_conduction_band_eV": 0.74, "doubt": "Its hole may be widely spread, which in so small a cell makes it too deep"}]}}, "DD-RSH-CAM": {"method": {"name": "DD-RSH-CAM supercell at one k-point, with the atoms relaxed from where r²SCAN left them after a search in PBEsol, and corrected for its size, with r²SCAN's changes of energy in a larger supercell of 128 atoms at four k-points", "program": "Our DFT code, after the semilocal runs in VASP 6.6.1, with our own scripts for the search, the relaxations and the size correction", "known_error": "As it's run here, against 42 measured levels of 3d metals on a site (19 in Si or Ge), this method was 0.23 eV off on average, or 19% of the gap (89% at worst), where guessing mid-gap is 24% off. Any that it didn't find in the gap (7) count as at its edge. That missed our pass mark, since it often mistook the change from one guest to another. It gave no value for 3 more. As it's run here, 27 levels of 3d metals were 0.44 eV from measured ones on average, or 51% of their mean depth. We count that as a miss. Any that it didn't find in the gap (7) count as at its edge. It gave no value for 3 more, which may be the harder ones. The tests of the method as it's run here weren't blind: the calculation, and our rules for which values count, were refined after results on those cases had been seen, though nothing was fitted to them."}, "values": {"host_band_gap_eV": 1.57, "stable_charges": [0, -1, -2], "transition_levels": [{"charges": "0/-1", "above_valence_band_eV": 0.24, "below_conduction_band_eV": 1.33, "doubt": "Its hole may be widely spread, which in so small a cell makes it too deep"}, {"charges": "-1/-2", "above_valence_band_eV": 0.66, "below_conduction_band_eV": 0.91, "doubt": "Its hole may be widely spread, which in so small a cell makes it too deep"}]}}}, "formation_energy_from_the_elements_in_mid_gap": {"about": "The guest comes from its element at 0 K, and any atom that it replaces returns to its own, so no compound limits their chemical potentials. The Fermi level is in the middle of HSE06's gap, and each method has its own lowest charge there. The elements have r²SCAN's structures and magnetic orders in each method, but for weak moments and moves worth under 0.05 eV, and any change that r²SCAN found in a larger supercell is added in each. Unless it's noted otherwise, the r²SCAN and rev-vdW-DF2 values are VASP's, shifted by our DFT code's difference from it on single points in r²SCAN. The HSE06 value comes from the same code and supercells as its levels, with no dispersion forces. The rev-vdW-DF2 value comes from single points in VASP on r²SCAN's structures and spins, at each charge within 0.5 eV of the lowest in r²SCAN. HSE06's and rev-vdW-DF2's formation energies haven't been checked against measurements.", "r²SCAN": {"program": "VASP, shifted towards our DFT code", "charge": -2, "energy_eV": 1.66}, "HSE06": {"program": "our DFT code", "charge": -2, "energy_eV": 1.69, "by_charge_with_fermi_level_at_valence_band_top_eV": {"0": 2.23, "−1": 2.43, "−2": 3.05}}, "rev-vdW-DF2": {"program": "VASP, shifted towards our DFT code", "charge": -2, "energy_eV": 1.4}, "agreement": {"on_the_sign": "they agree", "spread_eV": 0.29, "spread_as_percent_of_the_mean_size": 18}}, "explaining_quantities": {"about": "These are for the first supercell, and the charges that came out stable, except those whose energy is only an estimate. Each functional relaxes from the last one's structure, and stops once it's predicted to gain under 8 meV more (16 in r²SCAN, after its first step), so distances may be a few hundredths of an Å off its own minimum, or still the last one's. One k-point can split bonds that should be equal, by as much as 6% for a soft centre in a narrow gap, and so a splitting of that size doesn't show a real distortion. A guest's move off its site may be false too. Orbitals are Kohn–Sham ones at the supercell's one k-point, which misses the band edges, and count from that functional's own valence-band top with no correction for the cell's charge, so they aren't transition levels. The nearest atoms needn't all be bonded.", "host_band_edges_on_r²SCAN's_structure_with_the_mean_potentials_aligned": {"r²SCAN": {"valence_band_top_eV": 0.0, "conduction_band_bottom_eV": 0.93}, "HSE06": {"valence_band_top_eV": -0.17, "conduction_band_bottom_eV": 1.19}}, "host_static_permittivity_in_r²SCAN_principal_values": [13.6, 13.6, 13.6], "r²SCAN": {"moments_and_shares": "within VASP's atomic spheres", "nearest_atoms_of_the_replaced_atom_Å": {"As": [2.45, 2.45, 2.45, 2.45]}, "by_charge": {"0": {"is_settled": false, "nearest_atoms_Å": {"As": [2.34, 2.34, 2.38, 2.39]}, "guest_off_its_site_Å": 0.01, "largest_move_of_a_host_atom_Å": 0.12, "the_cell's_moment_μB": 0, "highest_filled_orbital": {"eV": -0.17, "percent_on_the_guest": 27}, "lowest_empty_orbital": {"eV": 0.24, "percent_on_the_guest": 16}}, "-1": {"nearest_atoms_Å": {"As": [2.35, 2.35, 2.37, 2.38]}, "guest_off_its_site_Å": 0.01, "largest_move_of_a_host_atom_Å": 0.12, "the_cell's_moment_μB": 1, "moment_on_the_guest_μB": 0.17, "highest_filled_orbital": {"eV": 0.15, "percent_on_the_guest": 14}, "lowest_empty_orbital": {"eV": 0.39, "percent_on_the_guest": 25}}, "-2": {"nearest_atoms_Å": {"As": [2.34, 2.34, 2.35, 2.35]}, "guest_off_its_site_Å": 0.02, "largest_move_of_a_host_atom_Å": 0.13, "the_cell's_moment_μB": 0, "highest_filled_orbital": {"eV": 0.38, "percent_on_the_guest": 29}, "lowest_empty_orbital": {"eV": 1.92, "percent_on_the_guest": 0}}}}, "HSE06": {"moments_and_shares": "Hirshfeld's and Voronoi's, in our DFT code", "nearest_atoms_of_the_replaced_atom_Å": {"As": [2.45, 2.45, 2.45, 2.45]}, "by_charge": {"0": {"nearest_atoms_Å": {"As": [2.35, 2.35, 2.4, 2.4]}, "guest_off_its_site_Å": 0.01, "largest_move_of_a_host_atom_Å": 0.12, "the_cell's_moment_μB": 0, "highest_filled_orbital": {"eV": -0.32, "percent_on_the_guest": 14}, "lowest_empty_orbital": {"eV": 0.41, "percent_on_the_guest": 12}}, "-1": {"nearest_atoms_Å": {"As": [2.36, 2.36, 2.39, 2.39]}, "guest_off_its_site_Å": 0.01, "largest_move_of_a_host_atom_Å": 0.11, "the_cell's_moment_μB": 1, "moment_on_the_guest_μB": 0.2, "highest_filled_orbital": {"eV": 0.01, "percent_on_the_guest": 6}, "lowest_empty_orbital": {"eV": 0.66, "percent_on_the_guest": 20}}, "-2": {"nearest_atoms_Å": {"As": [2.35, 2.35, 2.36, 2.36]}, "guest_off_its_site_Å": 0.03, "largest_move_of_a_host_atom_Å": 0.12, "the_cell's_moment_μB": 0, "highest_filled_orbital": {"eV": 0.21, "percent_on_the_guest": 14}, "lowest_empty_orbital": {"eV": 2.36, "percent_on_the_guest": 0}}}}, "DD-RSH-CAM": {"moments_and_shares": "Hirshfeld's and Voronoi's, in our DFT code", "nearest_atoms_of_the_replaced_atom_Å": {"As": [2.45, 2.45, 2.45, 2.45]}, "by_charge": {"0": {"nearest_atoms_Å": {"As": [2.35, 2.35, 2.4, 2.41]}, "guest_off_its_site_Å": 0.03, "largest_move_of_a_host_atom_Å": 0.12, "the_cell's_moment_μB": 0, "highest_filled_orbital": {"eV": -0.29, "percent_on_the_guest": 11}, "lowest_empty_orbital": {"eV": 0.5, "percent_on_the_guest": 9}}, "-1": {"nearest_atoms_Å": {"As": [2.37, 2.37, 2.4, 2.4]}, "guest_off_its_site_Å": 0.02, "largest_move_of_a_host_atom_Å": 0.1, "the_cell's_moment_μB": 1, "moment_on_the_guest_μB": 0.25, "highest_filled_orbital": {"eV": 0.0, "percent_on_the_guest": 4}, "lowest_empty_orbital": {"eV": 0.83, "percent_on_the_guest": 22}}, "-2": {"nearest_atoms_Å": {"As": [2.36, 2.36, 2.37, 2.37]}, "guest_off_its_site_Å": 0.03, "largest_move_of_a_host_atom_Å": 0.12, "the_cell's_moment_μB": 0, "highest_filled_orbital": {"eV": 0.2, "percent_on_the_guest": 10}, "lowest_empty_orbital": {"eV": 2.43, "percent_on_the_guest": 0}}}}}, "structure": {"host": {"relaxed_in": "r²SCAN", "relaxed_by": "our DFT code", "cell": {"a": 5.668}, "sites": [["Ga", "4a", 0, 0, 0], ["As", "4c", 0.25, 0.25, 0.25]], "starting_structure": "a measured one from the Crystallography Open Database"}, "defect_in_r²SCAN": {"supercell_vectors_Å": [[-8.502, 0.0, 8.502], [0.0, 8.502, 8.502], [-8.502, 8.502, 0.0]], "the_16_nearest_atoms_from_the_guest_by_charge_Å": {"0, not settled": [["As", -1.35, 1.34, -1.35], ["As", 1.35, 1.35, 1.36], ["As", 1.35, -1.42, -1.36], ["As", -1.36, -1.42, 1.36], ["Ga", 2.78, 0.03, -2.79], ["Ga", -2.79, 0.03, 2.79], ["Ga", 2.8, 0.06, 2.81], ["Ga", -2.81, 0.06, -2.81], ["Ga", 2.81, -2.81, -0.02], ["Ga", -2.82, -2.81, 0.01], ["Ga", 2.8, 2.84, 0.04], ["Ga", -0.02, -2.82, 2.82], ["Ga", -2.8, 2.83, -0.04], ["Ga", -0.05, 2.84, -2.8], ["Ga", 0.01, -2.82, -2.83], ["Ga", 0.04, 2.84, 2.8]], "-1": [["As", -1.35, 1.36, -1.35], ["As", 1.35, 1.37, 1.35], ["As", 1.36, -1.39, -1.37], ["As", -1.37, -1.39, 1.36], ["Ga", 2.8, 0.07, 2.8], ["Ga", 2.8, 0.0, -2.81], ["Ga", -2.81, 0.0, 2.8], ["Ga", -2.81, 0.06, -2.8], ["Ga", 2.81, -2.81, -0.03], ["Ga", -0.03, -2.81, 2.81], ["Ga", -2.82, -2.81, 0.02], ["Ga", 2.8, 2.83, 0.04], ["Ga", -2.8, 2.83, -0.04], ["Ga", 0.02, -2.81, -2.82], ["Ga", -0.05, 2.83, -2.8], ["Ga", 0.04, 2.83, 2.8]], "-2": [["As", -1.34, 1.37, -1.34], ["As", 1.34, 1.38, 1.34], ["As", 1.37, -1.33, -1.37], ["As", -1.38, -1.33, 1.37], ["Ga", 2.79, 0.08, 2.79], ["Ga", 2.8, -2.78, -0.06], ["Ga", -0.06, -2.78, 2.8], ["Ga", 0.05, -2.78, -2.81], ["Ga", -2.8, 0.08, -2.79], ["Ga", -2.81, -2.78, 0.06], ["Ga", -0.05, 2.82, -2.8], ["Ga", 0.04, 2.82, 2.8], ["Ga", 2.8, 2.82, 0.04], ["Ga", -2.8, 2.82, -0.05], ["Ga", -2.82, -0.03, 2.81], ["Ga", 2.81, -0.03, -2.82]]}}}, "notes": {"on all the methods": ["Charges from +2 to −4 were calculated, in a supercell of 54 atoms whose images lie 12.0 Å apart. There, at one mean-value k-point, away from Γ, VASP relaxed 38 defect structures with PBEsol, and then, with r²SCAN, the best at each charge that the defect held. A relaxation stops, often at its first step in the second functional, once it is predicted to gain under 4 meV more in the first or 8 meV in the second (16 after its first step), and that gain is counted. One that runs out of steps may have up to 50 meV left. The size correction (after Kumagai and Oba) uses a static permittivity of 13.6. Of the structures in PBEsol, 16 began from random distortions, at charges of +1, 0, −1 and −2. Where PBEsol left other forms near the best there, the lowest few were relaxed in r²SCAN too. That stage found no clearly lower state that is counted.", "Only the nearest neighbours are listed, so longer bonds may be left out.", "Every value leaves out spin–orbit coupling, which in r²SCAN narrows the host's gap by 0.11 eV (11%).", "The host was relaxed with its symmetry kept. On a coarser k-mesh that both codes took, VASP's gap with the supercell's PAW files differs from our DFT code's in HSE06 by −0.016 eV (−1.2%), and in DD-RSH-CAM by −0.075 eV (−4.7%). The conduction-band bottom is set by our DFT code's gap, so depths below it from VASP's cells would change by as much against VASP's own.", "DD-RSH-CAM's share of exact exchange comes from the electronic permittivity in r²SCAN, and wasn't made self-consistent. Fitted to the screening in the random-phase approximation on r²SCAN's bands, its inverse range is 1.20 Å⁻¹.", "The search can still miss a lower structure. In 91 settled defects of a random sample, twelve further random starting structures at each charge that they held lowered the least energy at some Fermi level by over 0.1 eV in 11, in r²SCAN's first supercell. The median of those falls was 0.4 eV (17% of the gap), and the largest 1.9 eV. Counting unstable charges too, 27 of 424 states fell by over 0.1 eV. This record's values include no such further random structures.", "To scale any error here, 0.1 eV is 7.4% of this crystal's gap in HSE06. The tests and other runs of ours that the methods' notes cite mostly used earlier builds of the programs."], "on r²SCAN": ["Aligned by the mean electrostatic potential, HSE06's valence-band top lies 0.17 eV below r²SCAN's, and its conduction-band bottom 0.25 eV above r²SCAN's, whose gap is 0.93 eV with the supercell's settings. Unless it is said below, a deep level stays put while those edges move, so its depth changes by that edge's shift.", "With r²SCAN, VASP also relaxed the states that are stable or nearly so in a larger supercell, of 128 atoms whose images lie 16.0 Å apart, and corrected them likewise. That changed their energies by +0.05 eV at +1, +0.17 eV at 0, +0.10 eV at −1 and −0.01 eV at −2. In that cell they and the perfect crystal were last relaxed with four k-points in place of one, which by itself changed their energies by up to 0.01 eV, except that a state with a trapped or a widely spread carrier kept one, and takes that change from a state without it. The results include those changes, while the structures and the relaxation that follows a capture are the first cell's. Any other charge takes the change of the nearest one that was repeated. Counting from the valence-band top, the first cell alone gave (0/−1) at 0.27 eV; (−1/−2) at 0.67 eV. A still larger cell might move (−1/−2) by up to as much again, either way.", "At a charge of 0 and −1 the hole has a wide orbital made of the band's own states, so that hole's energy is counted from the valence-band top, and moves with it from r²SCAN to HSE06.", "At a charge of −2, it has 4 As at 2.35 Å, where Ga had 4 As at 2.45 Å. At a charge of −1, with one unpaired electron and 51% of the atoms' spin on one Cu and two As, it has 4 As at 2.35 to 2.38 Å, where Ga had 4 As at 2.45 Å. At a charge of 0, it has 4 As at 2.34 to 2.39 Å, where Ga had 4 As at 2.45 Å.", "The following capture's numbers are only for information, and aren't settled, since a carrier has a wide orbital, which so small a cell confines. At a charge of −1 the defect can capture an electron from the conduction-band bottom, which frees 0.80 eV. The atoms then move, by 1.2 amu^½ Å in mass-weighted distance, and give 0.11 eV to phonons, so the emission peaks at 0.69 eV. Of that relaxation, 0.03 eV is the correction for the cell's size, mostly for the ions' polarisation beyond it. The motion and its forces are only those within the cell. By the forces that set off that motion, the phonons' mean energy is 26 meV, and so the Huang–Rhys factor is 4.3. That makes the band 0.12 eV wide at half its height in the cold, and 0.18 eV at 300 K. The two states' parabolas cross 1.1 eV up, which is the classical barrier to capture without light. Any error in HSE06's gap passes into these energies.", "Where Cu has a partly filled d or f shell, its levels are less sure, since r²SCAN misplaces such a shell. The spin isn't settled, since in the first supercell, with two unpaired electrons the charge of 0 lies only about 0.09 eV higher than with none.", "These further numbers aren't settled. A state at a charge of +1 isn't counted, since a carrier is too loosely held for this method to be trusted on its energy. If it is counted, then by r²SCAN's own states, at +2, +1, 0, −1 and −2, (+1/0) lies 0.05 eV above the valence-band top. A carrier in a wide orbital is counted from its band edge there, and moves with it from r²SCAN to HSE06. The energy of so spread a hole depends on the cell. At its one k-point, the perfect crystal's highest filled level lies 0.12 eV below the valence-band top.", "With the Fermi level at the valence-band top, the formation energy is 2.05 eV at a charge of +2. By these runs that charge is never stable, and in a larger cell the defect may not keep it.", "With the Fermi level less than 0.30 eV below the conduction-band bottom its energy is below zero, so it would form until it had pushed the Fermi level back.", "The chemical potentials rest on energies at 0 K in r²SCAN, by our DFT code, of the elements, the host and any competing phases, each relaxed within its symmetry and searched for lower magnetic states in small cells. Those phases were picked from lists of known and predicted crystals by earlier calculations and learned potentials' estimates, so one may have been missed. Unmeasured cells that seem to be only the host with a little of the guest weren't counted.", "The potentials depend on a compound of which our lists have no measured structure. If it isn't really so stable, the defect would usually cost less."], "on HSE06": ["Our DFT code then relaxed the perfect cell and six of the defect's structures in HSE06, on the same lattice. The perfect cell's atoms hardly moved. The valence-band top is the perfect cell's highest level, moved by HSE06's step from its k-point to the true top, and the gap of 1.4 eV is HSE06's by our DFT code.", "A carrier is widely spread in the hybrid. In so small a cell such a hole's exchange with itself and the size correction tend to make its level too deep, and it may really be shallow.", "At each structure's end our DFT code searched for a lower electronic state, with the net spin free. The atoms were held in that search, so it can miss a state that is lower only once they have moved. For the states that count it found none more than 0.03 eV lower.", "With r²SCAN, VASP also relaxed the states that are stable or nearly so in a larger supercell, of 128 atoms whose images lie 16.0 Å apart, and corrected them likewise. That changed their energies by +0.05 eV at +1, +0.17 eV at 0, +0.10 eV at −1 and −0.01 eV at −2. In that cell they and the perfect crystal were last relaxed with four k-points in place of one, which by itself changed their energies by up to 0.01 eV, except that a state with a trapped or a widely spread carrier kept one, and takes that change from a state without it. HSE06 wasn't run in that cell, and its energies at those charges are given the same changes. A still larger cell might move a level by up to as much again, either way. Any other charge takes the change of the nearest one that was repeated.", "As the Fermi level rises through the gap, the defect's charge goes from 0 to −1, then −2. (0/−1) lies 0.21 eV above the valence-band top and 1.15 eV below the conduction-band bottom. (−1/−2) lies 0.62 eV above the valence-band top and 0.74 eV below the conduction-band bottom. No positive state was found to be stable in the gap (though the crossing (+1/0) lies only 0.05 eV inside the valence band).", "Counting from the valence-band top, the study from r²SCAN's energies, in the same gap, has (0/−1) at 0.20 eV; (−1/−2) at 0.56 eV.", "At a charge of −2, it has 4 As at 2.36 Å, where Ga had 4 As at 2.45 Å. At a charge of −1, with one unpaired electron and 62% of the atoms' spin on one Cu and three As, it has 4 As at 2.36 to 2.39 Å, where Ga had 4 As at 2.45 Å. At a charge of 0, it has 4 As at 2.35 to 2.40 Å, where Ga had 4 As at 2.45 Å.", "The defect's own relaxation in HSE06 gained 0.02 eV at +2, 0.01 eV at +1, 0.01 eV at 0, 0.01 eV at −1 and 0.01 eV at −2. At a charge of 0 a carrier has a wide orbital, which in so small a cell gains up to 0.11 eV too much by exchange with itself, so it may be bound that much less.", "The following capture's numbers are only for information, and aren't settled, since a carrier has a wide orbital, which so small a cell confines. At a charge of −1 the defect can capture an electron from the conduction-band bottom, which frees 0.74 eV. The atoms then move, by 1.5 amu^½ Å in mass-weighted distance, and give 0.13 eV to phonons, so the emission peaks at 0.60 eV. Of that relaxation, 0.04 eV is the correction for the cell's size, mostly for the ions' polarisation beyond it. The motion and its forces are only those within the cell. By the forces that set off that motion, the phonons' mean energy is 25 meV, and so the Huang–Rhys factor is 5.3. That makes the band 0.14 eV wide at half its height in the cold, and 0.20 eV at 300 K. The two states' parabolas cross 0.68 eV up, which is the classical barrier to capture without light. Any error in HSE06's gap passes into these energies.", "Where Cu has a partly filled d or f shell, its levels are less sure, since its starting structures and spins come from semilocal functionals, and a hybrid too can misplace such a shell."], "on DD-RSH-CAM": ["Our DFT code then relaxed the perfect cell and six of the defect's structures in DD-RSH-CAM, on the same lattice. The perfect cell's atoms hardly moved. The valence-band top is the perfect cell's highest level, moved by DD-RSH-CAM's step from its k-point to the true top, and the gap of 1.6 eV is DD-RSH-CAM's by our DFT code. DD-RSH-CAM's share of exact exchange falls from 100% at short range to 9% at long range, which is the inverse of the crystal's electronic permittivity, and is half way between at 0.4 Å.", "A carrier is widely spread in the hybrid. In so small a cell such a hole's exchange with itself and the size correction tend to make its level too deep, and it may really be shallow.", "At each structure's end our DFT code searched for a lower electronic state, with the net spin free. The atoms were held in that search, so it can miss a state that is lower only once they have moved. At a charge of −1 it found a state 0.05 eV lower, with a net moment of 1.0 μB, which isn't counted, since its own run didn't stay in it.", "With r²SCAN, VASP also relaxed the states that are stable or nearly so in a larger supercell, of 128 atoms whose images lie 16.0 Å apart, and corrected them likewise. That changed their energies by +0.05 eV at +1, +0.17 eV at 0, +0.10 eV at −1 and −0.01 eV at −2. In that cell they and the perfect crystal were last relaxed with four k-points in place of one, which by itself changed their energies by up to 0.01 eV, except that a state with a trapped or a widely spread carrier kept one, and takes that change from a state without it. DD-RSH-CAM wasn't run in that cell, and its energies at those charges are given the same changes. A still larger cell might move a level by up to as much again, either way. Any other charge takes the change of the nearest one that was repeated.", "As the Fermi level rises through the gap, the defect's charge goes from 0 to −1, then −2. (0/−1) lies 0.24 eV above the valence-band top and 1.33 eV below the conduction-band bottom. (−1/−2) lies 0.66 eV above the valence-band top and 0.91 eV below the conduction-band bottom. No positive state was found to be stable in the gap (though the crossing (+2/0) lies only 0.23 eV inside the valence band).", "Counting from the valence-band top, the study from r²SCAN's energies, in HSE06's gap of 1.4 eV, has (0/−1) at 0.20 eV; (−1/−2) at 0.56 eV. That puts (0/−1) 1.15 eV and (−1/−2) 0.80 eV below HSE06's conduction-band bottom.", "At a charge of −2, it has 4 As at 2.37 Å, where Ga had 4 As at 2.45 Å. At a charge of −1, with one unpaired electron and 58% of the atoms' spin on one Cu and two As, it has 4 As at 2.37 to 2.40 Å, where Ga had 4 As at 2.45 Å. At a charge of 0, it has 4 As at 2.35 to 2.41 Å, where Ga had 4 As at 2.45 Å.", "In DD-RSH-CAM some of the charge is in a band at a charge of +1, so that state is left out.", "The defect's own relaxation in DD-RSH-CAM gained 0.03 eV at +2, 0.02 eV at 0, 0.02 eV at −1 and 0.01 eV at −2. At a charge of 0 a carrier has a wide orbital, which in so small a cell gains up to 0.15 eV too much by exchange with itself, so it may be bound that much less.", "The following capture's numbers are only for information, and aren't settled, since a carrier has a wide orbital, which so small a cell confines. At a charge of −1 the defect can capture an electron from the conduction-band bottom, which frees 0.91 eV. The atoms then move, by 1.6 amu^½ Å in mass-weighted distance, and give 0.14 eV to phonons, so the emission peaks at 0.78 eV. Of that relaxation, 0.04 eV is the correction for the cell's size, mostly for the ions' polarisation beyond it. The motion and its forces are only those within the cell. By the forces that set off that motion, the phonons' mean energy is 25 meV, and so the Huang–Rhys factor is 5.4. That makes the band 0.14 eV wide at half its height in the cold, and 0.21 eV at 300 K. The two states' parabolas cross 1.1 eV up, which is the classical barrier to capture without light. Any error in DD-RSH-CAM's gap passes into these energies.", "Where Cu has a partly filled d or f shell, its levels are less sure, since its starting structures and spins come from semilocal functionals, and a hybrid too can misplace such a shell.", "These further numbers aren't settled. A state at a charge of +1 isn't counted, since some of the charge is in a band. If it is counted, then by DD-RSH-CAM's own states, at +2, +1, 0, −1 and −2, (+1/0) lies 0.13 eV above the valence-band top. The energy of so spread a hole depends on the cell. At its one k-point, the perfect crystal's highest filled level lies 0.17 eV below the valence-band top, and the hole gains up to 0.15 eV by exchange with itself."]}, "run_times": ["HSE06 single point, with a search for lower states, in our DFT code, 2 runs (54 atoms): 14 to 16 s each on one H200.", "HSE06 relaxation, with a search for lower states, in our DFT code, 4 runs (54 atoms): 11 to 50 s each on one H100.", "HSE06 band edges of the host in our DFT code (2 atoms): 6 s on 16 vCPUs (AMD EPYC).", "HSE06 relaxation, with a search for lower states, in our DFT code, 2 runs (54 atoms): 1,177 to 1,571 s each on 8 vCPUs (Intel Xeon).", "HSE06 relaxation, with a search for lower states, in our DFT code (54 atoms): 36 s on one H200.", "DD-RSH-CAM single point, with a search for lower states, in our DFT code (54 atoms): 31 s on one H100.", "DD-RSH-CAM relaxation, with a search for lower states, in our DFT code, 2 runs (54 atoms): 18 to 132 s each on one H200.", "DD-RSH-CAM band edges of the host in our DFT code (2 atoms): 7 s on 16 vCPUs (AMD EPYC).", "DD-RSH-CAM relaxation, with a search for lower states, in our DFT code, 2 runs (54 atoms): 1,866 to 3,065 s each on 8 vCPUs (Intel Xeon).", "DD-RSH-CAM relaxation, with a search for lower states, in our DFT code, 3 runs (54 atoms): 37 to 94 s each on one H100.", "DD-RSH-CAM single point, with a search for lower states, in our DFT code (54 atoms): 14 s on one H200.", "HSE06 single point of a reference in our DFT code, 2 runs (1 to 4 atoms): 14 to 24 s each on 8 vCPUs (AMD EPYC).", "r²SCAN single point, with a search for lower states, in our DFT code, 4 runs (54 atoms): 35 to 93 s each on 8 vCPUs (AMD EPYC).", "r²SCAN single point of a reference in our DFT code, 2 runs (1 to 4 atoms): 4 s each on 8 vCPUs (AMD EPYC)."]}